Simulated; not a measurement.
{"formula": "Fe2As3", "space_group": "R-3c", "property": "band gap", "method": {"name": "HSE06, without phonons or spin–orbit coupling", "program": "dft", "known_error": "In our tests HSE06 closed several narrow gaps, of up to 0.3 eV, and an optical one of 0.75 eV. A zero can also be false where the real crystal has a lower symmetry."}, "notes": ["The run keeps the crystal's symmetry, so it could miss a gap that needs orbitals or charges to order.", "The remaining notes are on the crystal's structure and ground state.", "r²SCAN puts the magnetic metals Cr, Fe and Co too low in energy beside many of their compounds, so one that has been made can seem unstable, most of all where that element is among its competing phases.", "r²SCAN can give a metal moments that are too large, or that the real one lacks, and can choose the wrong order."], "values": {"band_gap_eV": 0.0}, "structure": {"cell": {"a": 5.979, "c": 15.41}, "sites": [["Fe", "12c", 0, 0, 0.1644], ["As", "18e", 0.3426, 0, 0.25]], "relaxed_in": "r²SCAN", "starting_structure": "a guess, made by putting other elements into a known structure and scaling its cell"}, "ground_state": {"method": "r²SCAN", "program": "dft", "energy_above_hull_meV_per_atom": 110, "band_gap_eV": 0.0, "magnetic_order": "antiferromagnetic"}, "notes_on_the_results": {"notes": ["The valence and conduction bands overlap, by at least 0.59 eV."]}, "run_times": {"this_property": ["HSE06 single point with band energies (10 atoms, 98 k-points, bands at 6 k-points, spin-polarised): 81 s on 16 vCPUs (AMD EPYC).", "HSE06 single point (10 atoms, 98 k-points, spin-polarised): 45 s on 16 vCPUs (AMD EPYC).", "Together these used 34 vCPU-minutes."]}}